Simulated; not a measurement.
{"formula": "CaLaIr2Ga", "space_group": "Imm2", "property": "surface energy and work function", "of": {"face": "(0 1 1)", "terminations": ["Ga, with Ir at 1.27 Å and Ca at 1.45 Å beneath it as cut", "Ir, with La at 0.22 Å beneath it as cut"]}, "method": {"name": "r²SCAN on a slab", "program": "dft", "known_error": "In our r²SCAN tests, work functions were 0.2 eV too low on average and up to 0.7 (37 faces of 16 crystals), and five elements' mean surface energies within 21% of measurement; compounds' are untested."}, "notes": ["The surface stress is rough: in our test on one face of a metal, it went from 0.8 to 1.9 N/m with the mesh and the thickness.", "The cut breaks 13.8 La–Ga (3.39 to 3.41 Å), 9.2 Ca–La (3.68 Å), 9.2 Ir–Ga (2.55 Å), 4.6 Ca–Ga (3.43 Å), 4.6 Ca–Ir (3.06 Å), 4.6 Ir–Ir (3.05 Å) and 4.6 La–Ir (3.12 Å) bonds per nm², for the two new faces together.", "The slab's two sides differ, so its energy and stress are their means, and any pair of numbers is in the order of the terminations.", "The slab is bare and stoichiometric. A learned potential (PET-OMat) chose its cut and starting positions, from which r²SCAN relaxed it, with its middle held. A reconstruction may have been missed, and no other thickness was tried.", "The values leave out spin–orbit coupling."], "structure": {"cell": {"a": 4.092, "b": 5.834, "c": 8.916}, "sites": [["Ca", "2a", 0, 0, 0], ["La", "2a", 0, 0, 0.3966], ["Ir", "4d", 0, 0.2611, 0.7023], ["Ga", "2b", 0, 0.5, 0.2025]], "relaxed_in": "r²SCAN", "starting_structure": "a guess, made by putting other elements into another crystal's structure, and relaxing or resizing it with learned potentials", "slab": {"atoms": 15, "thickness_A": 14.6, "surface_cell": {"a": 4.09, "b": 5.71, "gamma": 69.0}}}, "values": {"mean_surface_energy_J_per_m2": 1.19, "work_function_eV": [3.88, 3.1], "mean_tensile_surface_stress_averaged_over_directions_N_per_m": 0.6, "outer_atoms_move_out_from_slab_middle_A": [{"Ga": -0.19}, {"Ir": -0.24}]}, "ground_state": {"method": "r²SCAN", "program": "dft", "energy_above_hull_meV_per_atom": 0, "magnetic_order": "none"}, "notes_on_the_results": {"notes": ["Another cut of this face gives 1.16 J/m², as the mean of its two sides."]}, "run_times": {"this_property": ["The learned potential PET-OMat, first guess at the structure, which DFT may not use (5 atoms): 9 s on 4 vCPUs (AMD EPYC).", "The learned potential PET-OMat, screening and relaxations of candidate slabs, 3 runs (at most 112 atoms): from 29 s (1 face) to 1.8 min (12 faces) on 16 vCPUs (AMD EPYC), summing to 2.9 min.", "r²SCAN relaxation in a fixed cell, 5 runs (cell with vacuum): from 62 s (20 atoms, 63 k-points, 5 steps) to 3.4 min (40 atoms, 28 k-points, 7 steps) on 16 vCPUs (Intel Xeon), summing to 10 min.", "r²SCAN single point, 8 runs: from 29 s (5 atoms, 14×14×14 k-mesh) to 2.9 min (30 atoms, 70 k-points, cell with vacuum) on 16 vCPUs, summing to 12 min.", "r²SCAN single point, 2 runs (5 atoms): 80 s (1,800 k-points) and 2.8 min (2,100 k-points) on 4 vCPUs (Intel Xeon).", "Together these used 6.9 vCPU-hours.", "These runs were for 5 cuts of its faces together."]}}